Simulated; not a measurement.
{"formula": "SnO2", "space_group": "P4_2/mnm", "property": "point defect", "of": {"defect": "Gd on Sn's site"}, "method": {"name": "HSE06 supercell at one k-point, with the atoms relaxed from where r²SCAN left them after a search in PBEsol, and corrected for its size, with r²SCAN's changes of energy in a larger supercell of 144 atoms, with the 4f electrons of Gd held in the core, as many as Gd³⁺ has", "program": "VASP 6.6.1, with our DFT code for the band gap and the permittivities, and pydefect 0.10.1 for the correction", "known_error": "This sort of defect wasn't checked systematically, but donors' levels deeper than 0.1 eV were 0.3 eV from measured ones on average, and anion vacancies' 0.5 eV; any level at which the 4f shell of Gd gains or loses an electron is missing, and so is any charge that needs one; it binds localised holes less deeply than our study in r²SCAN, by up to 2 eV in the widest gaps; those tests had no larger supercell and no relaxation in the hybrid. This method failed a later check on impurities of many sorts, though it would have passed without the cases in Ge. It missed 11 of 52 measured levels, and we allowed at most a fifth. With each missed one put at a band edge, it was off by 17% of the gap on average, and a guess of mid-gap by 24%. That leaves out 54 more, which it hadn't settled or hadn't been run for. Of the 33 in hosts other than Ge it missed 2, and was off by 9%, against that guess's 24%."}, "notes": ["Charges from +1 to −1 were calculated, in a supercell of 72 atoms whose images lie 9.5 Å apart. There, at one mean-value k-point, away from Γ, VASP relaxed twelve defect structures with PBEsol, and then, with r²SCAN, the best at each charge that the defect held. A relaxation stops, often at its first step in the second functional, once it is predicted to gain under 4 meV more in the first or 8 meV in the second, and that gain is counted. One that runs out of steps may have up to 50 meV left. The size correction (after Kumagai and Oba) uses a static permittivity of 9.6 to 11.9 by axis.", "The 4f electrons of Gd are held in the core, so any band edge, level or trapping that they would bring is left out.", "This Gd has no valence electron left to give once the defect's charge is −1, so at +1 the further holes are on the host's atoms. Only the nearest neighbours are listed, so longer bonds may be left out.", "The remaining notes are on the crystal's structure and ground state.", "The gap of an oxide of Zn, Cd, In or tetravalent Sn in r²SCAN is often half the real one."], "caution": "Some of these results are doubtful; see the notes after them.", "structure": {"cell": {"a": 4.76, "c": 3.201}, "sites": [["Sn", "2a", 0, 0, 0], ["O", "4f", 0.3059, 0.3059, 0]], "relaxed_in": "r²SCAN", "starting_structure": "a measured one from the Crystallography Open Database"}, "values": {"host_band_gap_eV": 2.84, "stable_charges": null, "transition_levels": [{"charges": "+1/0", "above_valence_band_eV": null, "below_conduction_band_eV": null}, {"charges": "0/-1", "above_valence_band_eV": null, "below_conduction_band_eV": null}]}, "ground_state": {"method": "r²SCAN", "program": "our DFT code", "energy_above_hull_meV_per_atom": 0, "magnetic_order": "none"}, "notes_on_the_results": {"notes": ["VASP then relaxed the perfect cell and three of the defect's structures in HSE06, on the same lattice. The perfect cell's atoms hardly moved. The valence-band top is the perfect cell's highest level, moved by r²SCAN's step from its k-point to the true top, and the gap of 2.8 eV is HSE06's by our DFT code. These values leave out spin–orbit coupling, which hardly changes the ground state's gap.", "With r²SCAN, VASP also relaxed the states that are stable or nearly so in a larger supercell, of 144 atoms whose images lie 13.5 Å apart, and corrected them likewise. That changed their energies by −0.12 eV at +1, −0.04 eV at 0 and −0.01 eV at −1. HSE06 wasn't run in that cell, and its energies at those charges are given the same changes.", "As the Fermi level rises through the gap, the defect's charge seems to go from +1 to 0, then −1. (+1/0) isn't settled: at a charge of 0, the study in r²SCAN, with self-interaction taken out, traps its hole, and the hybrid binds it less than that study does, and by under 0.6 eV if at all, starting from a structure from that study. The charge of +1 may not be stable at all, since the state at a charge of 0 may lie lower. (0/−1) isn't settled: at a charge of 0, the study in r²SCAN, with self-interaction taken out, traps its hole, and the hybrid binds it less than that study does, and by under 0.6 eV if at all, starting from a structure from that study. Whatever that state's energy, the charges +1 and −1 cross 0.37 eV above the valence-band top and 2.47 eV below the conduction-band bottom, so the acceptor level is at least that deep.", "Counting from the valence-band top, the study from r²SCAN's energies, in the same gap, has (0/−1) at 0.89 eV. That study's energy at a charge of 0 isn't plain r²SCAN's, whose self-interaction tends to spread a carrier. The trapped hole's energy is taken from its orbital, as calculated in the same structure without that carrier.", "At a charge of −1, it has 6 O at 2.19 to 2.22 Å, where Sn had 6 O at 2.06 Å. At a charge of +1, it has 6 O at 2.10 to 2.39 Å, where Sn had 6 O at 2.06 Å, and lies 0.5 Å off the site, and one O atom has moved 1.1 Å off its site, and two O have formed a bond of 1.48 Å.", "The defect's own relaxation in HSE06 gained 0.05 eV at +1 and 0.01 eV at −1. With self-interaction taken out, the study in r²SCAN traps a hole 0.89 eV from the valence-band top, at a charge of 0. Methods can differ by half an eV or more on such a carrier, even on one structure.", "These further numbers aren't settled. A state at a charge of 0 isn't counted, since a carrier is bound less than in r²SCAN with its self-interaction taken out. If it is counted, then by HSE06's own states, at +1, 0 and −1, (+1/0) lies 0.22 eV above the valence-band top, and (0/−1) lies 0.52 eV above the valence-band top.", "No starting structure put a second hole into the first one's distortion, so a state with two may lie lower than any here, which would deepen its level or add one.", "HSE06 often makes so wide a gap too narrow, by a few tenths of an eV or, in the widest, by over 2 eV, so levels may lie further from one edge or both than is given, and one just inside the true gap may be missed.", "This defect has settled charges or levels only in r²SCAN, so no other functional confirms them. The defect wasn't calculated in DD-RSH-CAM.", "Across a series of dopants on Sn's site in this crystal, r²SCAN, HSE06 and DD-RSH-CAM only partly agree on the trend of the levels that all three give as values. Among 12 dopants, 15 pairs of those levels have the same charges and lie at least 5% of the gap apart in some functional, and all three put 10 of these pairs in the same order. That leaves out any level that one of them doesn't settle, on which they may agree less. On whether a dopant can turn positive, negative, both or neither anywhere in the gap, they agree for 8 of the 12 whose stable charges all three give."]}, "run_times": {"this_property": ["Our DFT code, r²SCAN single point (6 atoms, 175 k-points): 2 s on 4 vCPUs (AMD EPYC).", "Our DFT code, HSE06 single point (6 atoms, 175 k-points): 9 s on 16 vCPUs (AMD EPYC).", "Our DFT code, r²SCAN single point with band energies (6 atoms, 250 k-points, bands at 4 k-points): 5 s on 4 vCPUs (AMD EPYC).", "Our DFT code, r²SCAN DFPT Γ-point phonons, permittivity and Born charges with their ground state (6 atoms, 192 k-points, further k-points of its own for the field's response): 4 s on one H100 GPU.", "pydefect, finite-size charge corrections, 23 runs: 2 to 6 s each on 4 vCPUs, summing to 69 s.", "Its runs, timed or not, include those on the perfect crystal, and the semilocal search for the defect's structures."]}}